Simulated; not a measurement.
{"material": "amorphous SiO₂/largely crystalline HfO₂ with an oxide layer of 50% Pa and 50% Ta, at 3.6×10¹⁴ cations/cm²", "family": "thinner and thicker dipole layers between amorphous silica and largely crystalline hafnia", "design": {"dopant": "Ta", "codopant": "Pa", "share": 50, "cations": 4}, "added_cations_1e14_per_cm2": {"Pa": 1.81, "Ta": 1.81}, "method": "Learned potentials made this structure. NEP89 quenched the two films, and PET-MAD relaxed them, and then, with every mass set to 25 u, melted the middle of the stack at 5000 K, held it at 3200 K for 4.5 ps, cooled it to 1400 K in 9 ps and then to 100 K, and relaxed it. r²SCAN at 500 eV (PAW, Γ point, dipole correction) then relaxed it for up to 12 steps, towards 0.12 eV/Å. Atoms tagged 0 stayed where the potentials put them, and those tagged 2 moved as one body. The undoped stacks' and crystalline oxides' values were calculated beforehand in the DFT code, with the same PAW files. A threshold shift is the vacuum step of a blank, which is the same stack with a layer of HfO₂, less this stack's. The blank's layer has as many cations as this one. What HSE06 adds to the blank is taken from a blank with eight. No cell was tested for whether bonds still join the silica to the hafnia.", "check_against_measurements": "At this dose the method failed its check. With La, Al and Y, mean shifts from the blank were 0.165 V off, where predicting no shift gives 0.166, though the three came out in the measured order. From the stack with no layer, which wasn't the check's zero, they were 0.05 V off. The measured values were interpolated or scaled from other doses, and the other elements and quantities are unchecked at this one. No measured shift was compared for Pa. Measured with Ta alone, in other stacks: about +0.1 V from a cap of unknown dose (Sato et al., VLSI Symposium 2008).", "limits": "There is no silicon channel, gate metal or fixed charge, and the layer was put at the interface by hand. The potentials have no explicit long-range electrostatics. PET-MAD's energies favour large dipoles more than r²SCAN's do, so it probably exaggerates differences between layers. The slab's free faces can set its gap. The melt's height is fixed by an assumed volume for each oxide, which the added thickness mostly repeats.", "note": "This is one small glass. Its step scatters from glass to glass by 0.6 to 1.2 V, depending on the layer, so only the mean of many is a prediction. A state's shares are as the DFT code divides it among the atoms, and another division would give other shares.", "zero_of_the_shifts": "The blank only adds HfO₂ to HfO₂, which should shift nothing, yet its vacuum step lies 0.21 ± 0.05 V from that of the stack with no layer, for an unknown cause. So the zero of these shifts is unsure by about that much, and those from the blank were mostly more negative than the measured ones.", "threshold_shift_of_all_cells_V": {"mean": -0.216, "standard_error": 0.064, "cells": 125, "mean_from_the_stack_with_no_layer": -0.003}, "r2SCAN": {"vacuum_step_hafnia_less_silica_eV": -0.831, "slab_gap_eV": 2.44, "highest_filled_state_shares": {"O": 0.95, "Si": 0.0, "Hf": 0.05, "Ta": 0.0, "Pa": 0.0}, "lowest_empty_state_shares": {"O": 0.08, "Si": 0.0, "Hf": 0.0, "Ta": 0.0, "Pa": 0.91}, "threshold_shift_V": -1.051, "largest_force_left_eV_per_angstrom": 0.087, "dopants": {"Pa": {"effective_coordination_number": 5.24, "oxygen_bond_angstrom": 2.161, "share_of_its_oxygens_on_Si": 0.5, "share_of_its_oxygens_on_Hf": 0.4}, "Ta": {"effective_coordination_number": 4.7, "oxygen_bond_angstrom": 1.941, "share_of_its_oxygens_on_Si": 0.27, "share_of_its_oxygens_on_Hf": 0.73}}, "Si_O_Si_bridges": 40, "oxygens_on_one_Si": 16, "O_O_bonds": 0}, "structure_from_the_learned_potentials": {"cell_angstrom": [10.5, 10.5, 28.0], "elements": "O O Si O O O O Si O O O Si O O O Si O Si Si O O O O O O O Si O Si Si O O O Si O O Si O Si O Si O O O O Si O O Si O Si O O O O Si O O Si O O Si Si O O Si Si O Si Si O O O Hf O Hf O Hf Hf Hf Hf Hf O O O O O Hf O O O O O O O Hf O Hf O Hf O Hf O O Hf O Hf O Hf O O O Hf O O O O Hf O O O O O Hf O Hf Hf O O O Hf O Hf O O O O Hf O Hf O O O O O O Ta Pa Pa Ta O O O O O O O O", "tags": "01110110011110011111010011011001010100000110011000001100011110110000110111122212122222121112121122212221112212111122212212121121121111112222212111111111111111", "positions_angstrom": [[8.967, 6.445, 8.222], [2.122, 9.874, 12.543], [0.371, 8.434, 17.847], [4.903, 6.831, 9.775], [9.405, 0.626, 8.108], [8.538, 6.397, 12.424], [9.224, 4.878, 10.341], [9.169, 3.607, 6.353], [5.308, 5.463, 5.395], [0.21, 3.271, 15.195], [7.934, 9.074, 12.186], [7.555, 7.546, 11.81], [10.337, 8.488, 13.681], [7.286, 8.563, 7.986], [1.901, 3.538, 7.635], [2.34, 2.637, 11.584], [8.331, 0.383, 10.357], [2.038, 4.336, 9.021], [9.627, 10.395, 9.531], [2.812, 9.578, 9.812], [4.008, 9.13, 7.475], [3.627, 4.695, 9.189], [6.119, 5.39, 7.827], [0.86, 5.498, 8.896], [5.862, 0.132, 11.283], [7.886, 1.076, 12.848], [3.455, 10.267, 8.471], [9.021, 3.752, 12.731], [1.64, 9.562, 10.961], [6.698, 5.622, 6.275], [3.082, 10.198, 5.313], [0.482, 0.122, 10.423], [2.336, 0.606, 7.647], [7.468, 0.052, 11.681], [7.866, 4.524, 5.928], [1.284, 2.486, 12.835], [9.377, 0.523, 6.482], [7.292, 7.122, 5.92], [1.704, 3.716, 6.033], [3.676, 7.601, 5.18], [1.979, 0.696, 6.052], [3.402, 6.857, 12.038], [5.981, 7.467, 12.18], [3.804, 6.419, 7.359], [4.608, 0.813, 8.993], [5.014, 3.692, 12.188], [5.417, 2.634, 11.016], [8.884, 2.026, 6.029], [8.414, 7.812, 8.897], [9.402, 3.874, 7.939], [4.685, 5.792, 8.55], [0.396, 0.261, 5.904], [1.719, 3.328, 10.27], [3.363, 3.647, 12.412], [2.661, 4.949, 5.47], [9.754, 5.168, 8.843], [0.123, 4.007, 5.671], [0.53, 5.344, 12.191], [9.164, 5.977, 15.5], [5.41, 5.106, 11.607], [7.653, 7.376, 10.222], [7.172, 8.71, 6.352], [9.436, 5.091, 11.932], [3.263, 1.342, 11.204], [8.358, 9.813, 5.983], [4.127, 9.036, 5.858], [3.829, 6.07, 5.776], [2.122, 2.226, 5.476], [4.847, 6.613, 11.397], [4.809, 1.179, 10.598], [5.762, 9.239, 5.686], [9.632, 8.808, 9.198], [0.417, 8.999, 16.306], [6.494, 3.709, 15.383], [9.749, 2.136, 17.81], [3.823, 9.446, 21.286], [0.322, 5.565, 22.766], [2.07, 1.609, 22.389], [9.224, 2.18, 13.893], [7.319, 4.202, 21.296], [5.475, 5.581, 18.586], [2.072, 6.862, 22.394], [9.062, 5.612, 20.814], [7.324, 8.01, 22.82], [9.059, 0.361, 20.803], [0.321, 8.007, 22.816], [3.844, 9.659, 19.181], [0.321, 4.199, 21.291], [5.878, 9.811, 16.913], [2.621, 5.463, 14.4], [7.07, 1.625, 18.663], [5.574, 8.331, 21.005], [7.294, 9.526, 19.14], [2.07, 5.611, 20.81], [7.604, 9.645, 14.926], [7.512, 8.56, 17.27], [7.319, 2.757, 22.818], [7.321, 9.448, 21.286], [9.068, 3.085, 21.002], [8.868, 5.772, 18.781], [9.07, 8.332, 21.002], [0.32, 9.447, 21.287], [7.316, 0.315, 22.76], [0.047, 4.524, 19.145], [6.134, 0.492, 15.275], [9.474, 7.733, 18.299], [9.067, 1.611, 22.388], [5.57, 3.085, 21.004], [2.372, 0.432, 18.64], [5.573, 5.614, 20.812], [4.089, 1.626, 18.667], [4.006, 4.262, 19.046], [0.428, 3.62, 17.417], [2.621, 8.082, 14.909], [3.823, 0.312, 22.759], [2.073, 3.082, 20.999], [0.322, 2.755, 22.811], [8.776, 0.758, 18.695], [5.568, 0.362, 20.8], [3.822, 8.006, 22.816], [9.513, 5.203, 16.936], [2.072, 8.332, 21.002], [7.092, 6.831, 18.151], [5.573, 6.861, 22.399], [5.355, 4.506, 16.821], [3.771, 3.114, 17.338], [5.569, 1.608, 22.389], [0.573, 9.714, 18.91], [4.302, 6.806, 17.468], [0.313, 0.314, 22.759], [5.583, 0.316, 18.713], [8.824, 10.083, 17.074], [2.713, 6.583, 16.417], [2.661, 10.436, 16.662], [7.304, 4.553, 19.163], [1.892, 2.296, 17.914], [7.318, 5.565, 22.776], [9.07, 6.862, 22.398], [3.818, 2.754, 22.818], [3.821, 4.198, 21.293], [2.068, 0.359, 20.806], [1.538, 7.33, 17.804], [3.821, 5.564, 22.768], [5.356, 2.048, 16.292], [4.498, 0.02, 14.301], [10.329, 0.549, 14.533], [9.514, 9.393, 15.043], [1.489, 7.084, 13.039], [2.445, 10.26, 14.659], [1.873, 3.708, 14.372], [2.234, 4.567, 16.705], [7.732, 2.115, 15.225], [8.616, 7.514, 15.784], [7.875, 5.084, 15.048], [2.95, 2.508, 15.201], [0.066, 6.062, 14.739], [5.632, 3.442, 13.649], [1.048, 8.076, 11.172]]}, "structure_after_r2SCAN": {"cell_angstrom": [10.5, 10.5, 28.0], "elements": "O O Si O O O O Si O O O Si O O O Si O Si Si O O O O O O O Si O Si Si O O O Si O O Si O Si O Si O O O O Si O O Si O Si O O O O Si O O Si O O Si Si O O Si Si O Si Si O O O Hf O Hf O Hf Hf Hf Hf Hf O O O O O Hf O O O O O O O Hf O Hf O Hf O Hf O O Hf O Hf O Hf O O O Hf O O O O Hf O O O O O Hf O Hf Hf O O O Hf O Hf O O O O Hf O Hf O O O O O O Ta Pa Pa Ta O O O O O O O O", "tags": "01110110011110011111010011011001010100000110011000001100011110110000110111122212122222121112121122212221112212111122212212121121121111112222212111111111111111", "positions_angstrom": [[8.967, 6.445, 8.222], [2.092, 9.778, 12.431], [0.31, 8.478, 17.622], [4.953, 6.838, 9.754], [9.405, 0.626, 8.108], [8.581, 6.405, 12.394], [9.186, 4.872, 10.311], [9.169, 3.607, 6.353], [5.308, 5.463, 5.395], [0.159, 3.26, 15.066], [7.971, 9.092, 12.138], [7.584, 7.553, 11.793], [10.358, 8.456, 13.51], [7.286, 8.563, 7.986], [1.901, 3.538, 7.635], [2.342, 2.641, 11.557], [8.37, 0.486, 10.435], [2.037, 4.338, 9.015], [9.603, 10.431, 9.544], [2.821, 9.554, 9.779], [4.008, 9.13, 7.475], [3.62, 4.713, 9.2], [6.119, 5.39, 7.827], [0.86, 5.498, 8.896], [5.849, 0.119, 11.247], [7.675, 1.043, 12.96], [3.455, 10.267, 8.471], [9.008, 3.724, 12.637], [1.609, 9.518, 10.857], [6.698, 5.622, 6.275], [3.082, 10.198, 5.313], [0.497, 0.135, 10.373], [2.336, 0.606, 7.647], [7.433, 0.071, 11.691], [7.866, 4.524, 5.928], [1.282, 2.494, 12.789], [9.377, 0.523, 6.482], [7.292, 7.122, 5.92], [1.704, 3.716, 6.033], [3.676, 7.601, 5.18], [1.979, 0.696, 6.052], [3.43, 6.955, 11.943], [6.018, 7.484, 12.188], [3.804, 6.419, 7.359], [4.608, 0.813, 8.993], [5.022, 3.69, 12.124], [5.419, 2.652, 10.934], [8.884, 2.026, 6.029], [8.414, 7.812, 8.897], [9.402, 3.874, 7.939], [4.685, 5.792, 8.55], [0.396, 0.261, 5.904], [1.713, 3.305, 10.235], [3.373, 3.675, 12.336], [2.661, 4.949, 5.47], [9.754, 5.168, 8.843], [0.123, 4.007, 5.671], [0.547, 5.319, 12.12], [9.164, 5.982, 15.29], [5.427, 5.134, 11.632], [7.648, 7.36, 10.212], [7.172, 8.71, 6.352], [9.445, 5.076, 11.886], [3.273, 1.34, 11.213], [8.358, 9.813, 5.983], [4.127, 9.036, 5.858], [3.829, 6.07, 5.776], [2.122, 2.226, 5.476], [4.888, 6.643, 11.375], [4.806, 1.186, 10.58], [5.762, 9.239, 5.686], [9.587, 8.841, 9.237], [0.378, 9.05, 16.08], [6.511, 3.753, 15.264], [9.79, 2.113, 17.667], [3.734, 9.516, 21.018], [0.233, 5.634, 22.498], [1.981, 1.679, 22.122], [9.246, 2.211, 13.856], [7.23, 4.272, 21.028], [5.414, 5.668, 18.347], [1.983, 6.931, 22.126], [8.972, 5.682, 20.546], [7.234, 8.079, 22.553], [8.97, 0.431, 20.535], [0.232, 8.077, 22.549], [3.774, 9.756, 18.909], [0.232, 4.268, 21.024], [5.812, 9.914, 16.623], [2.669, 5.563, 14.197], [7.053, 1.681, 18.424], [5.485, 8.401, 20.737], [7.198, 9.573, 18.851], [1.981, 5.681, 20.543], [7.507, 9.556, 14.8], [7.4, 8.634, 16.964], [7.23, 2.826, 22.551], [7.232, 9.518, 21.018], [8.979, 3.155, 20.734], [8.784, 5.851, 18.531], [8.981, 8.401, 20.734], [0.231, 9.516, 21.02], [7.227, 0.384, 22.492], [-0.027, 4.602, 18.917], [6.164, 0.593, 14.967], [9.413, 7.782, 18.057], [8.978, 1.681, 22.12], [5.48, 3.155, 20.737], [2.299, 0.525, 18.431], [5.484, 5.683, 20.545], [4.021, 1.716, 18.469], [3.919, 4.362, 18.778], [0.367, 3.65, 17.242], [2.548, 8.164, 14.712], [3.734, 0.382, 22.491], [1.984, 3.152, 20.732], [0.232, 2.825, 22.544], [8.719, 0.75, 18.451], [5.479, 0.432, 20.533], [3.733, 8.076, 22.549], [9.443, 5.205, 16.725], [1.982, 8.402, 20.734], [7.024, 6.879, 17.83], [5.484, 6.93, 22.131], [5.295, 4.57, 16.587], [3.746, 3.163, 17.116], [5.48, 1.677, 22.121], [0.504, 9.766, 18.666], [4.258, 6.89, 17.194], [0.224, 0.384, 22.491], [5.527, 0.427, 18.405], [8.786, 10.105, 16.806], [2.659, 6.661, 16.19], [2.603, 10.522, 16.453], [7.211, 4.628, 18.891], [1.874, 2.384, 17.674], [7.229, 5.635, 22.508], [8.981, 6.932, 22.13], [3.729, 2.824, 22.551], [3.732, 4.268, 21.025], [1.979, 0.429, 20.538], [1.478, 7.377, 17.585], [3.732, 5.634, 22.5], [5.366, 2.059, 16.137], [4.444, 0.157, 14.106], [10.292, 0.525, 14.294], [9.453, 9.369, 14.831], [1.489, 7.11, 12.88], [2.419, 10.343, 14.489], [1.85, 3.833, 14.296], [2.136, 4.616, 16.402], [7.796, 2.196, 15.205], [8.641, 7.52, 15.543], [7.862, 5.118, 14.813], [2.946, 2.583, 15.03], [0.116, 6.015, 14.596], [5.671, 3.332, 13.547], [1.018, 8.025, 10.999]]}, "run_times": ["melt and quench of 2 cells with the learned potential PET-MAD, 64 runs (158 atoms): 1,996 to 6,061 s each on 4 vCPUs (AMD EPYC, Intel Xeon).", "r²SCAN relaxation, 128 runs (158 atoms): 222 to 3,724 s each on 16 vCPUs (AMD EPYC, Intel Xeon).", "HSE06 single point, 4 runs (158 atoms): 370 to 707 s each on 16 vCPUs (AMD EPYC, Intel Xeon)."]}